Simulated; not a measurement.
{"formula": "Ba2Pt7In12", "space_group": "P-6", "property": "orbital make-up of the electronic states", "method": {"name": "r²SCAN, with Löwdin's projections of the states", "program": "our DFT code", "known_error": "In our tests on 61 crystals, our DFT code and VASP agreed within 0.05 eV on a centre and 1 point on a share nine times in ten, but another choice of orbitals often changes a share by 10 to 60% of itself, and typically moves a centre by 0.1 eV, or by 0.3 for an early metal's d and 0.7 for a metal's p."}, "notes": ["Our DFT code projects the states on free atoms' orbitals, made orthogonal by Löwdin's method, and our own script averages over energy, so counts and shares are approximate.", "A shell's centre is the mean energy of the middle 80% of its filled states, over all its element's atoms, and its marks are the means around their 10% and 90% points. Its count includes its share of the bonds, so a formally empty shell has one too.", "Energies are from the Fermi level, and states are counted down to −12 eV, or −17 for Ba 5p, In 5s and In 5p. A shell may have gaps between its marks, so its centre is a mean and needn't be a level. Weight in a distant band can pull a mark far out, and the centre too.", "Densities of states are of both spins, and are converged to about 5%, except beside narrow peaks and in dips. Those at the Fermi level are averaged over about 0.1 eV, so beside a steep edge they take in its tail.", "The rest of the states lies in shells that aren't named, such as most elements' outer s, or in no orbital, as between the atoms. Most metals' empty p shells aren't projected on, so their neighbours' counts and shares take in part of that weight.", "The empty d shell of Ba is projected on for the shares, and not for the counts.", "The d shell of Ba is wide enough to take in part of the neighbours' states, so its weight at the Fermi level can be too high.", "These states are calculated without spin–orbit coupling, which would split Ba 5p, In 5p and Pt 5d."], "values": {"filled_shells": {"Ba 5p": {"electrons_per_atom": 5.9, "centre_eV": -13.59, "lower_mark_eV": -13.7, "upper_mark_eV": -12.7}, "Pt 5d": {"electrons_per_atom": 9.1, "centre_eV": -3.32, "lower_mark_eV": -4.7, "upper_mark_eV": -2.1}, "In 5s": {"electrons_per_atom": 1.1, "centre_eV": -5.83, "lower_mark_eV": -8.9, "upper_mark_eV": -1.4}, "In 5p": {"electrons_per_atom": 2.1, "centre_eV": -3.64, "lower_mark_eV": -8.0, "upper_mark_eV": -0.6}}, "states_at_the_fermi_level_per_eV_per_atom": 0.35, "mean_states_per_eV_per_atom_in_ranges_from_the_fermi_level": {"−1.5 to 0 eV": 0.4, "−0.3 to 0 eV": 0.33, "0 to 0.3 eV": 0.33, "0 to 1.5 eV": 0.34}, "shares_at_the_fermi_level_percent": {"In 5p": 55, "Pt 5d": 19, "Ba 5d": 9, "In 5s": 8, "the rest": 8}, "states_at_the_fermi_level_per_eV_per_atom_of_its_element": {"Ba 5d": 0.34, "Pt 5d": 0.2, "In 5s": 0.052, "In 5p": 0.33}}, "structure": {"cell": {"a": 11.024, "c": 4.426}, "sites": [["Ba", "1a", 0, 0, 0], ["Ba", "1d", "1/3", "2/3", 0.5], ["Pt", "1e", "2/3", "1/3", 0], ["Pt", "3j", 0.0445, 0.4469, 0], ["Pt", "3k", 0.256, 0.2352, 0.5], ["In", "3j", 0.1254, 0.7286, 0], ["In", "3j", 0.3813, 0.1912, 0], ["In", "3k", 0.0334, 0.2794, 0.5], ["In", "3k", 0.5419, 0.4259, 0.5]], "relaxed_in": "r²SCAN", "starting_structure": "a calculated one from the Alexandria database"}, "ground_state": {"method": "r²SCAN", "program": "our DFT code", "energy_above_hull_meV_per_atom": 25, "magnetic_order": "none"}, "notes_on_the_results": {"notes": ["Within 1.5 eV of the Fermi level the density of states, per eV and atom and averaged over about 0.1 eV, is highest (0.46) at −1.15 eV. Within 1.5 eV of the Fermi level it is lowest (0.31) at −0.25 eV."]}, "run_times": {"this_property": ["Our DFT code, r²SCAN single point with density of states, 2 runs (21 atoms, 128 k-points, 735-point k-mesh for the density of states): 2.0 to 2.4 min each on 16 vCPUs (Intel Xeon).", "Of these, the runs added for the analysis of the shells (methods run: r²SCAN) used 38 vCPU-minutes.", "Of these, the runs added for the analysis of the Fermi level (methods run: r²SCAN) used 33 vCPU-minutes.", "A calculation may also rest on runs that weren't added for it."]}}